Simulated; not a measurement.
{"formula": "Ca2FeO3Br", "space_group": "P4/nmm", "property": "magnetocrystalline anisotropy and orbital moments", "method": {"name": "r²SCAN with spin–orbit coupling, in the projected form, by second variation", "program": "dft", "known_error": "On insulators with first-row d³ or high-spin d⁵ ions in our tests, it missed the measured anisotropy by up to 0.35 meV per magnetic atom. On eight of those in the DFT code, second variation missed by up to 0.13 meV, which was half of that crystal's measured value, and gave the wrong sign for one with a tiny anisotropy. r²SCAN has no unique form for spins that can tilt. On 60 random magnets with small cells, in the DFT code but with older PAW data and coarser k-meshes, the spin–orbit part in its multicollinear form, which we trust less, differed from the projected form's by a median of 21%, and had the other sign for 6. In the projected form, second variation came within 10% of self-consistent runs for 56 of the 58 of those that had both."}, "notes": ["In the calculated order, spins are opposed in all of the Fe–Fe pairs at 3.83 Å and in none at 5.41 Å. The real crystal's pattern can be another.", "The anisotropy is for 0 K, and includes the dipolar energy. We haven't tested the orbital moments against measurements.", "An element's sites are numbered as they come in the structure.", "The remaining notes are on the crystal's structure and ground state.", "In our tests on oxides, the gap in r²SCAN with a U missed measured ones by 0.5 eV on average, and was about as often too wide as too narrow.", "r²SCAN+U+rVV10 can choose the wrong magnetic order, or give one to a crystal that really has none."], "values": {"anisotropy_constant_MJ_per_m3": -0.22, "anisotropy_energy_meV_per_magnetic_atom": -0.15, "easy_plane_at_right_angles_to": "c", "direction_is_clear_of_the_known_error": false, "orbital_moments_μB": {"spins along c": {"Fe": 0.016, "O1": 0.0}, "spins along [110]": {"Fe": 0.016, "O1": 0.002}}}, "structure": {"origin_choice": 2, "cell": {"a": 3.828, "c": 14.702}, "sites": [["Ca", "2c", 0.25, 0.25, 0.0873], ["Ca", "2c", 0.25, 0.25, 0.314], ["Fe", "2c", 0.25, 0.25, 0.8081], ["O", "2c", 0.25, 0.25, 0.9366], ["O", "4f", 0.75, 0.25, 0.2146], ["Br", "2c", 0.25, 0.25, 0.5926]], "relaxed_in": "r²SCAN+U+rVV10 (U = 2.5 eV on Fe)", "starting_structure": "a calculated one from the Materials Cloud three-dimensional crystals database, as copied in the data set Massive Atomic Diversity"}, "ground_state": {"method": "r²SCAN+U+rVV10", "program": "dft", "energy_above_hull_meV_per_atom": 0, "magnetic_order": "antiferromagnetic"}, "notes_on_the_results": {"notes": ["Spin–orbit coupling is added to the collinear state by second variation. In r²SCAN the spin moments within atomic spheres are Fe ±3.61, O1 ±0.19 μB. This calculation leaves out the U, so its moments and gap differ from the ground state's. Without spin–orbit coupling, and on a rough k-mesh, the gap is about 2.0 eV.", "The spins come out lying in the plane at right angles to c. Along c they cost 0.146 meV per magnetic atom more, so K = −0.216 MJ/m³. In our tests on insulators semilocal functionals have missed by as much as this K, so which direction is easiest is in some doubt. The order has less symmetry than the crystal, and these directions are for one of its domains.", "In meV per magnetic atom, the energy along [110] less that along c is made of −0.190 from spin–orbit coupling in second variation and +0.045 from the dipolar fields between the atoms (without a sample's shape). Half the change in each element's spin–orbit energy is Ca +0.001, Fe −0.194, O −0.004, Br +0.004. That splits what two elements cause together equally between them, and would add up to the first part if second order were exact.", "Orbital moments are means over a site's atoms, projected on orthogonalised (Löwdin) atomic orbitals, in second variation, and positive where parallel to the atom's spin.", "The dipolar part is summed over the spin density of the run without spin–orbit coupling. It leaves out each atom's field on itself, taking an atom to be all the points that lie nearest to it. With touching spheres as the atoms, it would be +0.057 meV per magnetic atom, in place of +0.045.", "In its projected form, r²SCAN sees the spin density only along the direction that is being tested, so a tilt of the spins away from that direction has no exchange field.", "The finest k-mesh has 288 points, with a smearing of 0.05 eV. The directions are compared by their free energies at that smearing. The PAW data and the cutoff, of 594 eV, are the defaults of the DFT code."]}, "run_times": {"this_property": ["r²SCAN single point (28 atoms, 36 k-points, spin-polarised): 20 s on 8 vCPUs (Intel Xeon).", "NumPy and SciPy, dipolar sum over the spin density: 16 s on 8 vCPUs (Intel Xeon).", "r²SCAN single point with force-theorem magnetic anisotropy, continued from the converged state, 2 runs (28 atoms, 36 k-points, spin-polarised): 99 s and 4.5 min (288-point k-mesh for the non-self-consistent bands) on 8 vCPUs (Intel Xeon).", "Together these used 54 vCPU-minutes."]}}